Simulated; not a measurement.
{"material": "amorphous SiO₂/largely crystalline HfO₂ with an oxide layer of 50% Li and 50% Sr", "family": "dipole layers between amorphous silica and largely crystalline hafnia", "design": {"dopant": "Sr", "codopant": "Li", "share": 50}, "added_cations_1e14_per_cm2": {"Li": 3.63, "Sr": 3.63}, "method": "Learned potentials made this structure. NEP89 quenched the two films, and PET-MAD relaxed them, and then, with every mass set to 25 u, melted the middle of the stack at 5000 K, held it at 3200 K for 4.5 ps, cooled it to 1400 K in 9 ps and then to 100 K, and relaxed it. r²SCAN at 500 eV (PAW, Γ point, dipole correction) then relaxed it for up to 12 steps, towards 0.12 eV/Å. Atoms tagged 0 stayed where the potentials put them, and those tagged 2 moved as one body. The undoped stacks' and crystalline oxides' values were calculated beforehand in the DFT code, with the same PAW files. A threshold shift is the vacuum step of a blank, which is the same stack with a layer of HfO₂, less this stack's.", "check_against_measurements": "This method missed its check: for six elements, differences between mean shifts were 0.32 V off, where 0.25 was allowed and predicting no change gives 0.44. That supports a large change's direction, and not its size. The other quantities are unchecked. No measured shift was compared for Li. Measured with Sr alone, in other stacks: the most negative of five caps of unknown dose (Kirsch et al., Applied Physics Letters, 2008), whose shifts were 0.25 to 0.6 V in size (Sivasubramani et al., VLSI Symposium 2007).", "limits": "There is no silicon channel, gate metal or fixed charge, and the layer was put at the interface by hand. The potentials have no explicit long-range electrostatics. PET-MAD's energies favour large dipoles more than r²SCAN's do, so it probably exaggerates differences between layers. The slab's free faces can set its gap. The melt's height is fixed by an assumed volume for each oxide, which the added thickness mostly repeats.", "note": "This is one small glass. Its step scatters from glass to glass by 0.6 to 1.2 V, depending on the layer, so only the mean of many is a prediction. A state's shares are as the DFT code divides it among the atoms, and another division would give other shares.", "zero_of_the_shifts": "The blank only adds HfO₂ to HfO₂, which should shift nothing, yet its vacuum step lies 0.26 ± 0.05 V from that of the stack with no layer, for an unknown cause. So the zero of these shifts is unsure by about that much, and those from the blank were mostly more negative than the measured ones.", "threshold_shift_of_all_cells_V": {"mean": -0.884, "standard_error": 0.082, "cells": 128, "mean_from_the_stack_with_no_layer": -0.619}, "r2SCAN": {"vacuum_step_hafnia_less_silica_eV": -0.444, "slab_gap_eV": 4.101, "highest_filled_state_shares": {"O": 0.93, "Si": 0.0, "Hf": 0.04, "Sr": 0.03, "Li": 0.01}, "lowest_empty_state_shares": {"O": 0.63, "Si": 0.14, "Hf": 0.05, "Sr": 0.14, "Li": 0.04}, "threshold_shift_V": -1.417, "largest_force_left_eV_per_angstrom": 0.107, "dopants": {"Li": {"effective_coordination_number": 3.52, "oxygen_bond_angstrom": 1.973, "share_of_its_oxygens_on_Si": 0.67, "share_of_its_oxygens_on_Hf": 0.4}, "Sr": {"effective_coordination_number": 4.37, "oxygen_bond_angstrom": 2.448, "share_of_its_oxygens_on_Si": 0.5, "share_of_its_oxygens_on_Hf": 0.62}}, "Si_O_Si_bridges": 43, "oxygens_on_one_Si": 11, "O_O_bonds": 0}, "structure_from_the_learned_potentials": {"cell_angstrom": [10.5, 10.5, 28.0], "elements": "O O O O Si O Si O O O O O Si O O Si Si Si O Si Si O O O Si O Si O O Si O O O Si O O O O O Si Si O O Si O O O O O Si Si O O O O O O Si Si O Si O O O Si Si O O Si O O Si O Hf Hf O O O O O O O O O O O O Hf O O Hf Hf O O O Hf Hf O O Hf O Hf Hf O Hf Hf Hf Hf O O Hf O Hf O O O O O O O O O O Hf O O O O Hf Hf Hf Hf O O O O Hf O Hf O O Hf O O Sr Li Sr O O Sr O O Li Li O O Sr Li", "tags": "01001111001000010100011011110001001000001110110010001011111100011010110121211222221112211222122211121112112111222212111121112122211212222221211111111111111111", "positions_angstrom": [[7.958, 3.794, 7.737], [6.273, 8.575, 10.08], [5.118, 6.359, 5.437], [9.864, 5.05, 6.186], [3.892, 10.228, 10.679], [0.966, 2.809, 9.985], [3.272, 5.285, 10.449], [7.174, 9.86, 12.203], [9.252, 0.925, 7.888], [0.346, 1.408, 5.755], [4.896, 5.523, 10.626], [6.62, 9.999, 7.751], [1.799, 3.466, 8.699], [5.679, 4.941, 7.526], [5.818, 0.955, 5.578], [1.974, 8.063, 9.918], [1.825, 1.175, 6.433], [6.112, 8.739, 11.681], [1.164, 7.209, 6.644], [4.845, 2.131, 6.129], [5.746, 4.946, 5.893], [6.282, 3.478, 9.809], [4.639, 9.338, 12.019], [1.703, 10.051, 6.438], [1.152, 1.349, 10.732], [5.398, 0.869, 10.873], [7.856, 6.464, 11.992], [7.303, 4.912, 11.781], [5.318, 7.782, 7.767], [0.31, 5.913, 7.218], [3.46, 8.271, 6.092], [5.148, 3.489, 12.267], [8.858, 8.914, 8.917], [5.643, 9.071, 8.7], [2.608, 9.136, 10.918], [2.117, 8.838, 8.517], [7.311, 4.863, 5.428], [4.976, 3.59, 5.377], [1.847, 2.175, 7.721], [2.095, 8.552, 6.919], [9.518, 7.538, 9.509], [1.286, 1.253, 14.909], [8.014, 0.715, 10.151], [9.296, 1.217, 6.259], [8.816, 6.602, 13.224], [3.223, 3.975, 9.335], [4.357, 10.012, 9.018], [9.771, 6.56, 8.243], [8.485, 6.87, 10.554], [6.4, 3.652, 8.21], [5.002, 7.804, 6.167], [8.697, 2.614, 5.683], [0.415, 7.79, 10.281], [8.28, 0.032, 5.709], [0.127, 0.28, 10.031], [7.446, 1.946, 12.441], [2.753, 6.657, 9.755], [9.18, 0.037, 9.24], [6.962, 0.807, 11.4], [2.437, 4.891, 11.721], [6.719, 10.214, 6.114], [3.318, 1.574, 5.855], [5.481, 2.404, 7.639], [0.78, 1.485, 12.33], [0.074, 1.592, 13.86], [8.514, 4.124, 6.241], [2.824, 1.076, 10.709], [6.064, 8.851, 5.489], [5.87, 4.343, 11.161], [6.5, 7.335, 12.342], [1.253, 4.799, 7.95], [4.133, 6.097, 15.618], [6.37, 2.361, 20.8], [8.887, 9.317, 18.476], [7.835, 2.358, 22.192], [10.195, 9.458, 16.879], [10.492, 5.765, 17.167], [1.117, 5.861, 20.803], [1.117, 9.365, 20.799], [1.12, 2.364, 20.809], [9.093, 9.374, 20.602], [3.881, 7.615, 22.558], [7.766, 0.575, 18.653], [0.005, 2.383, 17.047], [2.493, 7.605, 18.67], [6.687, 4.106, 22.622], [3.844, 9.375, 20.603], [0.932, 0.601, 16.999], [5.17, 2.407, 17.006], [3.879, 4.113, 22.569], [5.257, 7.609, 21.093], [7.839, 5.858, 22.191], [4.992, 9.438, 17.034], [1.442, 7.614, 22.611], [9.095, 2.362, 20.61], [5.251, 0.611, 21.092], [6.519, 4.027, 16.911], [7.502, 9.219, 16.79], [7.732, 7.576, 18.729], [0.001, 0.614, 21.094], [5.0, 0.623, 18.947], [6.321, 7.586, 17.252], [3.538, 9.393, 18.422], [6.692, 7.609, 22.618], [3.581, 5.84, 18.507], [6.318, 0.571, 17.232], [7.84, 9.362, 22.188], [3.84, 2.507, 18.54], [10.319, 0.56, 18.905], [2.549, 0.899, 18.178], [2.589, 5.861, 22.188], [6.366, 9.36, 20.803], [2.588, 2.362, 22.197], [9.127, 4.113, 22.565], [2.614, 4.077, 18.208], [1.435, 0.611, 22.621], [9.803, 3.041, 13.853], [2.766, 6.407, 16.456], [2.295, 9.367, 16.71], [0.354, 7.48, 15.158], [9.126, 0.61, 22.567], [10.253, 7.681, 18.863], [5.055, 4.16, 19.017], [8.988, 5.833, 18.476], [6.684, 0.611, 22.617], [5.04, 5.58, 16.961], [3.877, 0.614, 22.565], [1.439, 4.115, 22.623], [0.004, 7.614, 21.09], [9.07, 2.334, 18.453], [1.003, 7.622, 16.981], [0.003, 4.11, 21.097], [10.158, 4.073, 19.085], [9.094, 5.864, 20.606], [9.131, 7.615, 22.559], [3.847, 5.859, 20.606], [2.588, 9.366, 22.187], [3.844, 2.366, 20.611], [5.251, 4.107, 21.097], [5.039, 7.411, 15.297], [6.368, 5.857, 20.806], [7.636, 1.895, 14.552], [5.019, 7.555, 18.844], [6.23, 0.628, 15.059], [2.998, 3.292, 13.211], [8.653, 3.392, 12.213], [8.951, 8.763, 14.634], [4.07, 4.936, 14.557], [7.801, 4.031, 18.405], [4.064, 9.53, 14.796], [9.307, 0.614, 14.209], [7.781, 2.107, 16.662], [0.848, 4.07, 17.69], [4.558, 2.181, 9.7], [7.61, 5.981, 16.732], [6.998, 3.804, 14.922], [9.744, 5.287, 14.935], [5.71, 4.511, 13.789]]}, "structure_after_r2SCAN": {"cell_angstrom": [10.5, 10.5, 28.0], "elements": "O O O O Si O Si O O O O O Si O O Si Si Si O Si Si O O O Si O Si O O Si O O O Si O O O O O Si Si O O Si O O O O O Si Si O O O O O O Si Si O Si O O O Si Si O O Si O O Si O Hf Hf O O O O O O O O O O O O Hf O O Hf Hf O O O Hf Hf O O Hf O Hf Hf O Hf Hf Hf Hf O O Hf O Hf O O O O O O O O O O Hf O O O O Hf Hf Hf Hf O O O O Hf O Hf O O Hf O O Sr Li Sr O O Sr O O Li Li O O Sr Li", "tags": "01001111001000010100011011110001001000001110110010001011111100011010110121211222221112211222122211121112112111222212111121112122211212222221211111111111111111", "positions_angstrom": [[7.958, 3.794, 7.737], [6.303, 8.563, 10.051], [5.118, 6.359, 5.437], [9.864, 5.05, 6.186], [3.91, 10.236, 10.657], [0.95, 2.808, 9.954], [3.268, 5.287, 10.438], [7.201, 9.856, 12.163], [9.252, 0.925, 7.888], [0.346, 1.408, 5.755], [4.89, 5.518, 10.619], [6.62, 9.999, 7.751], [1.799, 3.466, 8.699], [5.679, 4.941, 7.526], [5.818, 0.955, 5.578], [1.968, 8.079, 9.93], [1.825, 1.175, 6.433], [6.141, 8.732, 11.645], [1.164, 7.209, 6.644], [4.845, 2.131, 6.129], [5.746, 4.946, 5.893], [6.299, 3.482, 9.798], [4.663, 9.323, 11.97], [1.703, 10.051, 6.438], [1.199, 1.333, 10.649], [5.422, 0.86, 10.864], [7.846, 6.448, 11.958], [7.277, 4.896, 11.792], [5.318, 7.782, 7.767], [0.31, 5.913, 7.218], [3.46, 8.271, 6.092], [5.124, 3.401, 12.178], [8.858, 8.914, 8.917], [5.643, 9.071, 8.7], [2.603, 9.165, 10.915], [2.117, 8.838, 8.517], [7.311, 4.863, 5.428], [4.976, 3.59, 5.377], [1.847, 2.175, 7.721], [2.095, 8.552, 6.919], [9.512, 7.534, 9.507], [1.542, 1.278, 14.73], [8.028, 0.71, 10.117], [9.296, 1.217, 6.259], [8.864, 6.611, 13.136], [3.224, 3.985, 9.316], [4.357, 10.012, 9.018], [9.771, 6.56, 8.243], [8.467, 6.829, 10.506], [6.4, 3.652, 8.21], [5.002, 7.804, 6.167], [8.697, 2.614, 5.683], [0.404, 7.803, 10.288], [8.28, 0.032, 5.709], [0.161, 0.26, 9.972], [7.532, 1.959, 12.365], [2.748, 6.674, 9.766], [9.195, 0.028, 9.228], [6.989, 0.81, 11.373], [2.424, 4.872, 11.689], [6.719, 10.214, 6.114], [3.318, 1.574, 5.855], [5.481, 2.404, 7.639], [0.879, 1.434, 12.232], [0.257, 1.584, 13.763], [8.514, 4.124, 6.241], [2.863, 1.086, 10.59], [6.064, 8.851, 5.489], [5.855, 4.33, 11.144], [6.506, 7.327, 12.299], [1.253, 4.799, 7.95], [4.465, 6.141, 15.412], [6.716, 2.322, 20.58], [9.21, 9.28, 18.271], [8.181, 2.32, 21.972], [10.498, 9.426, 16.656], [10.819, 5.715, 16.951], [1.463, 5.822, 20.583], [1.464, 9.327, 20.58], [1.466, 2.326, 20.589], [9.439, 9.336, 20.382], [4.227, 7.576, 22.339], [8.095, 0.524, 18.482], [0.297, 2.351, 16.83], [2.797, 7.582, 18.476], [7.033, 4.068, 22.402], [4.19, 9.337, 20.383], [1.23, 0.561, 16.817], [5.436, 2.36, 16.8], [4.226, 4.074, 22.349], [5.603, 7.571, 20.873], [8.186, 5.819, 21.971], [5.297, 9.39, 16.872], [1.788, 7.575, 22.392], [9.442, 2.323, 20.39], [5.597, 0.573, 20.872], [6.772, 3.998, 16.83], [7.808, 9.193, 16.602], [8.054, 7.554, 18.543], [0.347, 0.575, 20.874], [5.32, 0.6, 18.748], [6.646, 7.558, 17.073], [3.835, 9.361, 18.23], [7.039, 7.57, 22.398], [3.885, 5.846, 18.3], [6.621, 0.525, 17.085], [8.186, 9.324, 21.968], [4.131, 2.479, 18.331], [10.663, 0.52, 18.683], [2.871, 0.871, 17.965], [2.936, 5.822, 21.968], [6.713, 9.322, 20.583], [2.934, 2.324, 21.977], [9.473, 4.074, 22.346], [2.944, 4.071, 17.978], [1.782, 0.572, 22.401], [9.974, 3.025, 13.736], [3.098, 6.473, 16.235], [2.592, 9.348, 16.499], [0.572, 7.417, 14.951], [9.473, 0.572, 22.347], [10.58, 7.642, 18.634], [5.416, 4.116, 18.765], [9.328, 5.793, 18.277], [7.03, 0.573, 22.398], [5.341, 5.582, 16.746], [4.224, 0.575, 22.345], [1.785, 4.076, 22.404], [0.351, 7.575, 20.87], [9.388, 2.308, 18.254], [1.29, 7.59, 16.736], [0.35, 4.072, 20.878], [10.507, 4.035, 18.863], [9.44, 5.825, 20.386], [9.478, 7.576, 22.339], [4.193, 5.82, 20.386], [2.934, 9.327, 21.967], [4.19, 2.327, 20.391], [5.598, 4.069, 20.877], [5.394, 7.432, 15.098], [6.714, 5.818, 20.587], [7.864, 1.888, 14.457], [5.339, 7.503, 18.646], [6.473, 0.603, 14.925], [3.017, 3.364, 13.276], [8.776, 3.385, 12.095], [9.202, 8.747, 14.457], [4.334, 4.986, 14.354], [8.132, 4.002, 18.251], [4.37, 9.558, 14.648], [9.516, 0.597, 14.123], [8.05, 2.085, 16.532], [1.165, 4.034, 17.451], [4.528, 2.232, 9.802], [7.928, 5.933, 16.582], [7.225, 3.785, 14.812], [9.808, 5.261, 14.821], [5.909, 4.344, 13.679]]}, "run_times": ["melt and quench of 2 cells with the learned potential PET-MAD, 64 runs (158 atoms): 2,682 to 5,552 s each on 4 vCPUs (AMD EPYC, Intel Xeon).", "r²SCAN relaxation, 128 runs (158 atoms): 75 to 1,528 s each on 16 vCPUs (AMD EPYC, Intel Xeon).", "HSE06 single point, 4 runs (158 atoms): 374 to 922 s each on 16 vCPUs (AMD EPYC, Intel Xeon)."]}